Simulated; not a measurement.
{"material": "amorphous SiO₂/largely crystalline HfO₂ with an oxide layer of 75% W and 25% Sr", "family": "dipole layers between amorphous silica and largely crystalline hafnia", "design": {"dopant": "W", "codopant": "Sr", "share": 25}, "added_cations_1e14_per_cm2": {"Sr": 1.81, "W": 5.44}, "method": "Learned potentials made this structure. NEP89 quenched the two films, and PET-MAD relaxed them, and then, with every mass set to 25 u, melted the middle of the stack at 5000 K, held it at 3200 K for 4.5 ps, cooled it to 1400 K in 9 ps and then to 100 K, and relaxed it. r²SCAN at 500 eV (PAW, Γ point, dipole correction) then relaxed it for up to 12 steps, towards 0.12 eV/Å. Atoms tagged 0 stayed where the potentials put them, and those tagged 2 moved as one body. The undoped stacks' and crystalline oxides' values were calculated beforehand in the DFT code, with the same PAW files. A threshold shift is the vacuum step of a blank, which is the same stack with a layer of HfO₂, less this stack's.", "check_against_measurements": "This method missed its check: for six elements, differences between mean shifts were 0.32 V off, where 0.25 was allowed and predicting no change gives 0.44. That supports a large change's direction, and not its size. The other quantities are unchecked. Measured with Sr alone, in other stacks: the most negative of five caps of unknown dose (Kirsch et al., Applied Physics Letters, 2008), whose shifts were 0.25 to 0.6 V in size (Sivasubramani et al., VLSI Symposium 2007). No measured shift was compared for W.", "limits": "There is no silicon channel, gate metal or fixed charge, and the layer was put at the interface by hand. The potentials have no explicit long-range electrostatics. PET-MAD's energies favour large dipoles more than r²SCAN's do, so it probably exaggerates differences between layers. The slab's free faces can set its gap. The melt's height is fixed by an assumed volume for each oxide, which the added thickness mostly repeats.", "note": "This is one small glass. Its step scatters from glass to glass by 0.6 to 1.2 V, depending on the layer, so only the mean of many is a prediction. A state's shares are as the DFT code divides it among the atoms, and another division would give other shares.", "zero_of_the_shifts": "The blank only adds HfO₂ to HfO₂, which should shift nothing, yet its vacuum step lies 0.26 ± 0.05 V from that of the stack with no layer, for an unknown cause. So the zero of these shifts is unsure by about that much, and those from the blank were mostly more negative than the measured ones.", "threshold_shift_of_all_cells_V": {"mean": -0.501, "standard_error": 0.077, "cells": 128, "mean_from_the_stack_with_no_layer": -0.236}, "r2SCAN": {"vacuum_step_hafnia_less_silica_eV": -1.121, "slab_gap_eV": 2.716, "highest_filled_state_shares": {"Si": 0.0, "O": 0.95, "Hf": 0.04, "W": 0.0, "Sr": 0.0}, "lowest_empty_state_shares": {"Si": 0.0, "O": 0.37, "Hf": 0.04, "W": 0.58, "Sr": 0.0}, "threshold_shift_V": 0.725, "largest_force_left_eV_per_angstrom": 0.085, "dopants": {"Sr": {"effective_coordination_number": 6.41, "oxygen_bond_angstrom": 2.597, "share_of_its_oxygens_on_Si": 0.4, "share_of_its_oxygens_on_Hf": 0.27}, "W": {"effective_coordination_number": 4.41, "oxygen_bond_angstrom": 1.834, "share_of_its_oxygens_on_Si": 0.04, "share_of_its_oxygens_on_Hf": 0.62}}, "Si_O_Si_bridges": 48, "oxygens_on_one_Si": 2, "O_O_bonds": 0}, "structure_from_the_learned_potentials": {"cell_angstrom": [10.5, 10.5, 31.0], "elements": "Si O O Si Si Si Si O O Si Si O Si O O O O O O Si O O Si O O O O Si O Si O Si O O O O O O Si O O O Si O Si O Si Si O Si O Si Si O O Si O O O O O O O Si O Si O O O O O O O O O O Hf O O O O O O Hf Hf O Hf Hf Hf Hf O Hf O O Hf Hf Hf O O O O O O Hf Hf O O O O O O O Hf O O Hf O O O O O Hf O Hf O O O O O O O Hf O Hf O Hf Hf O O O Hf O Hf Hf O O W O O Sr O O O O Sr W O O O W O O O W O O O O O W O W", "tags": "1110011111001010100011011001101010001010101110000111001010011011011101011112112112111111121112112111212211211121221112212111221212211211211122111111111111111111111111111111", "positions_angstrom": [[0.484, 0.615, 13.126], [4.321, 4.376, 10.502], [3.155, 8.44, 11.717], [3.596, 3.694, 6.48], [5.059, 10.08, 8.3], [7.341, 4.68, 11.947], [1.825, 5.505, 12.937], [9.699, 10.48, 12.233], [10.13, 2.133, 13.272], [1.645, 8.462, 12.331], [6.963, 6.134, 8.067], [6.933, 4.547, 8.358], [9.767, 9.507, 10.909], [4.485, 0.013, 5.089], [6.292, 0.077, 16.22], [4.47, 0.942, 7.604], [1.724, 1.297, 12.216], [0.477, 1.61, 7.747], [4.698, 9.013, 7.152], [1.615, 8.083, 6.939], [6.723, 8.051, 16.698], [10.284, 5.771, 9.231], [4.222, 6.594, 6.433], [10.211, 3.642, 10.984], [7.596, 3.785, 10.632], [10.227, 4.294, 7.089], [6.672, 10.283, 8.466], [4.429, 9.297, 11.222], [1.864, 9.868, 16.564], [5.058, 1.201, 6.086], [8.406, 3.99, 12.967], [3.952, 9.093, 5.688], [9.941, 10.405, 9.567], [4.401, 7.62, 5.152], [2.312, 8.982, 5.73], [0.42, 6.954, 6.866], [1.421, 7.096, 13.173], [8.428, 6.353, 7.365], [4.243, 3.114, 9.479], [5.656, 6.439, 7.175], [0.577, 8.56, 11.095], [4.059, 3.789, 8.028], [3.244, 1.532, 11.723], [3.264, 1.983, 10.141], [7.106, 3.214, 9.218], [4.502, 2.638, 5.636], [7.608, 0.792, 7.567], [0.862, 3.185, 7.564], [8.03, 2.126, 8.439], [7.131, 7.633, 10.868], [1.352, 9.674, 13.353], [0.65, 4.686, 10.133], [9.959, 5.845, 7.605], [2.048, 3.235, 6.464], [8.404, 8.629, 10.87], [10.395, 0.1, 8.001], [6.839, 7.094, 9.368], [1.39, 3.783, 8.991], [3.802, 5.15, 5.832], [4.334, 9.622, 9.638], [4.275, 0.265, 11.945], [8.996, 0.065, 7.138], [0.32, 4.755, 13.251], [4.373, 4.266, 12.117], [0.916, 9.347, 7.74], [9.952, 3.582, 12.585], [5.719, 2.431, 9.483], [5.816, 8.452, 11.43], [6.688, 1.162, 6.251], [1.636, 5.34, 11.224], [2.917, 7.122, 7.348], [5.907, 4.384, 12.599], [3.575, 5.151, 21.078], [4.87, 1.094, 17.897], [8.391, 1.009, 21.513], [6.78, 0.323, 25.911], [7.181, 4.017, 19.524], [8.677, 8.388, 21.839], [8.71, 6.099, 24.27], [6.272, 3.206, 21.184], [2.987, 4.324, 17.146], [9.974, 4.059, 23.529], [6.911, 1.991, 18.979], [3.653, 5.757, 15.628], [10.1, 5.053, 19.511], [4.409, 7.334, 19.833], [1.436, 0.5, 19.829], [5.138, 6.402, 21.485], [9.619, 2.452, 22.07], [5.307, 5.899, 24.78], [8.929, 4.056, 20.948], [5.658, 2.287, 22.847], [2.916, 9.61, 19.27], [3.62, 9.49, 24.738], [4.718, 2.186, 19.795], [10.437, 5.931, 23.011], [7.646, 7.677, 23.564], [2.889, 0.044, 21.595], [8.385, 9.63, 19.447], [0.702, 1.357, 17.987], [6.692, 4.9, 25.754], [3.901, 2.488, 21.761], [0.412, 7.6, 24.034], [5.54, 9.942, 24.72], [3.295, 5.361, 18.988], [6.043, 8.428, 21.916], [7.454, 2.766, 23.821], [6.344, 6.084, 23.068], [4.463, 6.231, 17.558], [3.606, 7.795, 22.334], [2.032, 2.562, 23.655], [2.049, 7.057, 18.809], [2.784, 0.634, 23.483], [6.105, 7.97, 24.89], [8.873, 4.031, 18.44], [4.221, 9.244, 20.772], [5.413, 0.481, 20.833], [6.425, 0.355, 23.103], [4.666, 4.186, 23.757], [8.155, 5.802, 15.167], [3.553, 6.631, 25.282], [2.948, 4.002, 22.788], [10.385, 6.467, 21.094], [9.832, 8.273, 19.864], [8.588, 9.356, 24.182], [9.932, 0.891, 23.625], [5.446, 4.796, 15.32], [8.944, 2.486, 25.86], [6.014, 9.215, 19.254], [1.88, 5.725, 23.248], [4.5, 1.377, 24.307], [7.223, 9.959, 21.139], [0.45, 3.612, 16.53], [8.222, 1.015, 24.741], [9.97, 8.558, 16.031], [10.231, 9.508, 22.992], [8.346, 4.142, 24.955], [0.618, 1.939, 21.0], [0.421, 9.578, 21.068], [2.786, 2.026, 19.203], [2.503, 7.758, 24.038], [1.498, 9.689, 23.786], [5.956, 7.218, 18.43], [7.009, 0.222, 18.122], [4.221, 8.709, 17.292], [0.476, 9.332, 18.461], [2.489, 8.464, 17.626], [4.967, 4.012, 19.071], [2.774, 1.887, 16.329], [0.054, 6.131, 15.485], [6.809, 9.149, 14.061], [3.824, 2.798, 12.561], [7.685, 3.062, 15.888], [6.897, 5.357, 17.706], [7.906, 1.176, 14.381], [10.424, 10.136, 16.539], [1.412, 4.248, 19.036], [8.805, 0.313, 17.065], [0.011, 0.486, 14.9], [4.417, 1.067, 16.088], [2.251, 7.226, 16.277], [9.585, 6.747, 18.616], [3.526, 5.433, 12.808], [5.71, 8.8, 15.345], [4.718, 7.389, 14.843], [5.231, 2.182, 15.086], [7.49, 6.286, 11.739], [2.115, 5.139, 14.635], [4.218, 10.08, 15.018], [1.669, 2.937, 17.534], [6.621, 6.059, 20.106], [7.095, 4.709, 16.012]]}, "structure_after_r2SCAN": {"cell_angstrom": [10.5, 10.5, 31.0], "elements": "Si O O Si Si Si Si O O Si Si O Si O O O O O O Si O O Si O O O O Si O Si O Si O O O O O O Si O O O Si O Si O Si Si O Si O Si Si O O Si O O O O O O O Si O Si O O O O O O O O O O Hf O O O O O O Hf Hf O Hf Hf Hf Hf O Hf O O Hf Hf Hf O O O O O O Hf Hf O O O O O O O Hf O O Hf O O O O O Hf O Hf O O O O O O O Hf O Hf O Hf Hf O O O Hf O Hf Hf O O W O O Sr O O O O Sr W O O O W O O O W O O O O O W O W", "tags": "1110011111001010100011011001101010001010101110000111001010011011011101011112112112111111121112112111212211211121221112212111221212211211211122111111111111111111111111111111", "positions_angstrom": [[0.567, 0.676, 13.098], [4.414, 4.397, 10.482], [3.187, 8.441, 11.684], [3.596, 3.694, 6.48], [5.059, 10.08, 8.3], [7.454, 4.73, 11.915], [1.981, 5.578, 12.904], [9.776, 10.508, 12.226], [10.126, 2.172, 13.167], [1.668, 8.506, 12.254], [6.963, 6.134, 8.067], [6.933, 4.547, 8.358], [9.791, 9.552, 10.902], [4.485, 0.013, 5.089], [6.52, 0.481, 16.144], [4.47, 0.942, 7.604], [1.798, 1.376, 12.225], [0.477, 1.61, 7.747], [4.698, 9.013, 7.152], [1.615, 8.083, 6.939], [6.986, 8.418, 16.475], [10.322, 5.816, 9.219], [4.222, 6.594, 6.433], [10.278, 3.765, 10.984], [7.69, 3.782, 10.63], [10.227, 4.294, 7.089], [6.672, 10.283, 8.466], [4.456, 9.305, 11.204], [2.168, 10.299, 16.543], [5.058, 1.201, 6.086], [8.576, 4.175, 12.963], [3.952, 9.093, 5.688], [9.942, 10.451, 9.564], [4.401, 7.62, 5.152], [2.312, 8.982, 5.73], [0.42, 6.954, 6.866], [1.414, 7.134, 13.074], [8.428, 6.353, 7.365], [4.289, 3.13, 9.471], [5.656, 6.439, 7.175], [0.607, 8.605, 11.023], [4.059, 3.789, 8.028], [3.31, 1.562, 11.713], [3.301, 2.02, 10.139], [7.14, 3.224, 9.226], [4.502, 2.638, 5.636], [7.608, 0.792, 7.567], [0.862, 3.185, 7.564], [8.03, 2.126, 8.439], [7.161, 7.676, 10.837], [1.396, 9.7, 13.296], [0.726, 4.763, 10.111], [9.959, 5.845, 7.605], [2.048, 3.235, 6.464], [8.427, 8.677, 10.859], [10.395, 0.1, 8.001], [6.855, 7.116, 9.351], [1.39, 3.783, 8.991], [3.802, 5.15, 5.832], [4.327, 9.622, 9.627], [4.306, 0.272, 11.921], [8.996, 0.065, 7.138], [0.654, 4.626, 13.309], [4.504, 4.266, 12.09], [0.916, 9.347, 7.74], [10.1, 3.663, 12.579], [5.758, 2.436, 9.502], [5.847, 8.475, 11.41], [6.688, 1.162, 6.251], [1.734, 5.423, 11.178], [2.917, 7.122, 7.348], [6.04, 4.346, 12.576], [3.885, 5.697, 20.987], [5.167, 1.611, 17.809], [8.726, 1.6, 21.453], [7.086, 0.935, 25.809], [7.502, 4.541, 19.414], [8.987, 8.979, 21.758], [9.016, 6.712, 24.169], [6.591, 3.741, 21.09], [3.321, 4.761, 17.082], [10.28, 4.671, 23.427], [7.201, 2.551, 18.876], [3.939, 6.162, 15.519], [10.4, 5.652, 19.394], [4.704, 7.84, 19.712], [1.757, 0.99, 19.738], [5.476, 6.938, 21.361], [9.974, 3.033, 21.975], [5.614, 6.512, 24.678], [9.259, 4.601, 20.816], [5.961, 2.945, 22.801], [3.215, 10.09, 19.148], [3.927, 10.103, 24.637], [5.017, 2.72, 19.72], [10.746, 6.541, 22.922], [7.953, 8.29, 23.462], [3.236, 0.582, 21.496], [8.68, 10.262, 19.399], [0.984, 1.863, 17.919], [6.999, 5.513, 25.652], [4.211, 3.048, 21.692], [0.719, 8.212, 23.933], [5.846, 10.554, 24.618], [3.599, 5.85, 18.895], [6.362, 8.998, 21.795], [7.76, 3.378, 23.719], [6.652, 6.684, 22.971], [4.718, 6.718, 17.438], [3.936, 8.351, 22.243], [2.338, 3.175, 23.553], [2.31, 7.539, 18.677], [3.091, 1.246, 23.381], [6.412, 8.582, 24.789], [9.191, 4.623, 18.317], [4.532, 9.76, 20.649], [5.734, 0.984, 20.64], [6.732, 0.967, 23.001], [4.972, 4.798, 23.655], [8.512, 6.169, 15.048], [3.86, 7.243, 25.18], [3.248, 4.611, 22.689], [10.682, 7.032, 21.0], [10.084, 8.846, 19.812], [8.895, 9.969, 24.08], [10.239, 1.503, 23.524], [5.77, 5.286, 15.18], [9.251, 3.099, 25.758], [6.34, 9.69, 19.074], [2.187, 6.338, 23.146], [4.807, 1.989, 24.205], [7.531, 10.575, 21.068], [0.756, 4.109, 16.459], [8.529, 1.627, 24.639], [10.204, 8.981, 16.095], [10.539, 10.114, 22.904], [8.653, 4.754, 24.854], [0.958, 2.442, 20.925], [0.762, 10.094, 20.996], [3.085, 2.551, 19.122], [2.81, 8.37, 23.936], [1.805, 10.302, 23.685], [6.242, 7.728, 18.276], [7.275, 0.765, 18.025], [4.591, 9.169, 17.156], [0.695, 9.904, 18.425], [2.858, 8.9, 17.495], [5.262, 4.545, 19.004], [3.031, 2.352, 16.255], [0.344, 6.61, 15.404], [6.98, 9.634, 13.895], [3.94, 2.809, 12.548], [7.922, 3.487, 15.892], [7.155, 5.846, 17.597], [7.946, 1.622, 14.287], [10.674, 10.568, 16.552], [1.692, 4.779, 18.951], [9.051, 0.818, 16.948], [0.378, 0.761, 14.862], [4.662, 1.515, 16.017], [2.58, 7.711, 16.126], [9.809, 7.347, 18.55], [3.668, 5.463, 12.748], [5.925, 9.229, 15.203], [4.93, 7.832, 14.668], [5.49, 2.637, 15.03], [7.527, 6.333, 11.703], [2.355, 5.51, 14.651], [4.451, 10.543, 14.93], [1.956, 3.427, 17.476], [6.932, 6.602, 19.992], [7.396, 5.157, 15.922]]}, "run_times": ["melt and quench of 2 cells with the learned potential PET-MAD, 64 runs (172 atoms): 2,326 to 5,954 s each on 4 vCPUs (AMD EPYC, Intel Xeon).", "r²SCAN relaxation, 128 runs (172 atoms): 147 to 1,812 s each on 16 vCPUs (AMD EPYC, Intel Xeon).", "HSE06 single point, 4 runs (172 atoms): 486 to 867 s each on 16 vCPUs (AMD EPYC, Intel Xeon)."]}